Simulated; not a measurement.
{"formula": "VSbO5", "space_group": "C2/c", "property": "Mössbauer parameters", "of": {"nucleus": "121Sb"}, "method": {"name": "r²SCAN", "program": "dft", "known_error": "In our tests its isomer shifts missed 16 measured ones by 0.5 mm/s on average, and its quadrupole couplings missed 83 measured ones of various elements, three of them Sb's, by 10% in the median."}, "notes": ["The parameters are for atoms at rest. Velocities are for the γ ray of 37.13 keV. The coupling is eQVzz, for the ground level's tabulated quadrupole moment Q of −543 mb (Stone, IAEA, INDC(NDS)-0833, 2021).", "The isomer shift is against InSb, from the density at the nucleus by a straight line that is fitted to the measured shifts of 16 sites. In our tests that line put InSb itself at +0.47 mm/s, and not at zero. How well it ranks similar crystals hasn't been tested.", "Spin–orbit coupling is left out, which can move the gradients at and beside Sb. In our tests it moved some heavy elements' by next to nothing, and Bi's in Bi₂Se₃ by over half.", "The remaining notes are on the crystal's structure and ground state.", "In our tests on thirteen oxides of pentavalent V, the gap in r²SCAN was from 13% narrower than the measured one to 30% wider, and more often wider."], "structure": {"cell": {"a": 7.085, "b": 8.637, "c": 7.204, "beta": 113.9}, "sites": [["V", "4e", 0, 0.3366, 0.25], ["Sb", "4a", 0, 0, 0], ["O", "4e", 0, 0.9219, 0.25], ["O", "8f", 0.0769, 0.2147, 0.1091], ["O", "8f", 0.202, 0.4481, 0.406]], "relaxed_in": "r²SCAN", "starting_structure": "a calculated one, made by putting other elements into a structure from the Materials Project or the Crystallography Open Database and relaxing it with the learned potential PET-OMat"}, "values": {"sites": {"Sb": {"isomer_shift_mm_per_s": 8.84, "quadrupole_coupling_mm_per_s": 5.73, "Vzz_1e21_V_per_m2": -13.1, "asymmetry": 0.25, "Vzz_axis": "towards a neighbouring O"}}}, "ground_state": {"method": "r²SCAN", "program": "dft", "energy_above_hull_meV_per_atom": 0, "magnetic_order": "none"}, "notes_on_the_results": {"notes": ["By Löwdin's projections, Sb's valence shell holds 0.95 s and 1.70 p electrons, of which the p orbital along the axis of Vzz holds 0.57 electrons, and the two across it 0.57 each on average. These counts move charge from anions to cations, so they compare only between sites with like neighbours, and to about 0.03 electron. In our tests an imbalance of under 0.2 electron followed the gradient poorly. In a few test crystals an s electron was worth about −19 mm/s of shift, and a p electron +1."]}, "run_times": {"this_property": ["r²SCAN single point with electric field gradients (14 atoms, 245 k-points): 8 s on 16 vCPUs (AMD EPYC).", "r²SCAN single point (14 atoms, 245 k-points): 8 s on 16 vCPUs (AMD EPYC).", "Together these used 4.3 vCPU-minutes."]}}